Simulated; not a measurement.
{"material": "amorphous Zn₅₆Sn₄₄ oxide", "family": "amorphous oxide semiconductors", "design": {"base": "Sn", "second": "Zn", "second_percent": 56, "third": null, "third_percent": 0, "fourth": null, "fourth_percent": 0}, "nominal_atomic_percent": {"O": 59.02, "Sn": 18.03, "Zn": 22.95}, "method": "The learned potential PET-MAD-S 1.6 cooled 6 melts of about 100 atoms (starting temperature 3100 to 3600 K) at 69 to 220 K/ps, with its pressure corrected to DFT's, to 45% of their starting temperature, and then to 300 K in a few ps. r²SCAN+rVV10 then relaxed each glass's atoms and volume at 0 K. Springs kept the hot anions from pairing. So fast a quench leaves more disorder than a real glass has, and the composition may really crystallise or unmix. VASP then calculated the cells in r²SCAN+rVV10 at one k-point, without spin. A cell counts as relaxed if no force is over 0.15 eV/Å. A learned potential proposes how the ions follow a strain or a field, and directions in which it slides are pinned. That can leave one cell's modulus a fifth too high. The moduli are Voigt's averages, an upper bound. Neighbours are counted within 1.32 times the cation's usual distance to its three nearest anions, and their means are over the cations. The mean bond length averages each kind of bond's median. The formation energy is from the elements' crystals and molecules, whose runs had their own cutoff and k-meshes, with no correction. The electrons' responses are plain r²SCAN's. ε∞ is from our DFT code, by perturbation theory on a 3×3×3 mesh, with the cells as VASP had relaxed them. The ions' part of κ is VASP's, with Born charges from a finite field at one k-point. The spectrum is VASP's, of independent electrons on a 3×3×3 mesh, with the empty bands raised by HSE06's shift. Tauc's line is fitted where α is 30,000 to 200,000 per cm, and no gap is given where it ends well below the cells' lowest transitions. The index is at 633 nm, from our DFT code's ε∞, with that spectrum's dispersion.", "check_against_measurements": {"summary": "Against measurements on dense films and bulk glasses of oxides and oxynitrides, this method's mean error, and its root-mean-square error in a change, were: density 1% low and 5% (45 cases); Young's modulus 18% low and 21% (29 cases); index 1% high and 3% (34 cases); dielectric constant κ 3% low and 37% (76 cases); Tauc gap 13% low and 23% (31 cases, and 1 with no value). Over amorphous materials of all sorts, they were 1% high and 2% for 50 bond lengths, and 1% high and 13% for 53 coordination numbers. No formation energy or thermal conductivity was compared. Those cases had ε∞ from VASP's finite field at one k-point, so the index and κ with our DFT code's ε∞ haven't been compared with measurements.", "properties": {"density": {"bar": "met", "least_change_taken_as_resolved": "12%"}, "Young's modulus": {"bar": "missed, with an error in a change of 21% (23% among films), against a bar of 11% and 64% for predicting no change", "least_change_taken_as_resolved": "26%"}, "refractive index": {"bar": "missed, with an error in a change of 4.1% among films, against a bar of 3.5% and 19% for predicting no change", "least_change_taken_as_resolved": "7%"}, "dielectric constant κ": {"bar": "missed, with an error in a change of 37% (45% among films), against a bar of 15% and 90% for predicting no change", "least_change_taken_as_resolved": "57%"}, "mean bond length": {"bar": "missed, with an error in a change of 2.7% among films, against a bar of 2% and 22% for predicting no change", "least_change_taken_as_resolved": "4%"}, "mean coordination number": {"bar": "missed, with an error in a change of 13% (15% among films), against a bar of 10% and 69% for predicting no change", "least_change_taken_as_resolved": "17%"}}}, "density_g_per_cm3": {"mean": 6.145, "standard_error": 0.017, "cells": 6}, "youngs_modulus_gpa": {"mean": 109.65, "standard_error": 3.429, "cells": 6}, "refractive_index": {"mean": 2.132, "standard_error": 0.014, "cells": 4}, "static_dielectric_constant": {"mean": 14.352, "standard_error": 0.697, "cells": 4}, "mean_coordination": {"mean": 4.976, "standard_error": 0.023, "cells": 6}, "mean_bond_length_angstrom": {"mean": 2.031, "standard_error": 0.001, "cells": 6}, "formation_energy_ev_per_atom": {"mean": -1.668, "standard_error": 0.006, "cells": 6}, "reuss_lower_bound_on_youngs_modulus_gpa": 102.395, "neighbours": {"O": {"Sn": {"number": 1.74, "median_distance_angstrom": 2.06}, "Zn": {"number": 1.718, "median_distance_angstrom": 2.002}}, "Sn": {"O": {"number": 5.704, "median_distance_angstrom": 2.06}}, "Zn": {"O": {"number": 4.406, "median_distance_angstrom": 2.002}}}, "notes_on_the_results": {"remarks": ["1 of the 6 melts showed Bragg peaks at first, and ended amorphous only when cooled again, faster.", "HSE06's highest filled and lowest empty levels at Γ, which may be a defect's, lie 2.31, 2.18, 2.00, 2.23 eV apart in the cells. It puts the six levels on each side of the gap 1.20 eV further apart, on average, than r²SCAN does.", "No Tauc gap is given, since the fitted line ends below the cells' lowest transitions.", "The cells' own indices are 2.133, 2.147, 2.155, 2.093, and those cells' mean density is 6.146 g/cm³."]}, "run_times": ["melt and quench on the learned potential PET-MAD-S 1.6, 6 runs (100 atoms): 2,194 to 3,974 s each on 16 vCPUs (AMD EPYC, Intel Xeon).", "r²SCAN response to a field in our DFT code, 4 runs (100 atoms): 28 to 35 s each on one H100."]}